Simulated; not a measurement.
{"formula": "LiCrGe2O6", "space_group": "P2_1/c", "property": "the elastic constants, and the bulk, shear and Young's moduli", "method": {"name": "small strains, starting from the crystal as relaxed in MS2", "program": "VASP 6.6.1", "run_in": "MS2", "as_run": ["VASP strained the relaxed crystal, in MS2."], "in_general": "The cell is strained slightly along each independent direction, its atoms are relaxed, and the elastic constants are read from the stresses, in the ground state's own method and magnetic order. The moduli are Hill's means for a dense polycrystal at 0 K. They say how a perfect crystal gives at first, and nothing of when it yields or breaks. Our DFT code, VASP or ABINIT gives the forces and stresses, and our own scripts fit the constants to them. Outside our DFT code they also relax the atoms, and they correct VASP's stress for its cutoff."}, "notes": ["VASP strained the relaxed crystal, in MS2."], "values": {"bulk_modulus_in_GPa": 108, "shear_modulus_in_GPa": 60, "Young's_modulus_in_GPa": 153}, "structure": {"cell": {"a": 9.546, "b": 8.726, "c": 5.343, "beta": 102.99}, "sites": [["Li", "4e", 0.2445, 0.0094, 0.4609], ["Cr", "4e", 0.2485, 0.6591, 0.4593], ["Ge", "4e", 0.0538, 0.1587, 0.8243], ["Ge", "4e", 0.4535, 0.1562, 0.2257], ["O", "4e", 0.1123, 0.1852, 0.1603], ["O", "4e", 0.1333, 0.5056, 0.2402], ["O", "4e", 0.1371, 0.6675, 0.7408], ["O", "4e", 0.3566, 0.6668, 0.1811], ["O", "4e", 0.3807, 0.2067, 0.4913], ["O", "4e", 0.3867, 0.5274, 0.6702]], "relaxed_in": "MS2", "starting_structure": "a measured one from the Crystallography Open Database"}, "notes_on_the_results": {"notes": ["Elastic constants in GPa (atoms relaxed under strains of about 1%, x along a and y in the plane of a and b): C₁₁ = 198, C₁₂ = 85.9, C₁₃ = 69.4, C₂₂ = 173, C₂₃ = 62.0, C₃₃ = 172, C₄₄ = 59.8, C₅₅ = 68.3, C₆₆ = 69.0, C₁₅ = 6.8, C₂₅ = 1.6, C₃₅ = −9.9, C₄₆ = 2.0.", "A polycrystal, by Hill's mean: bulk modulus 108 GPa, shear modulus 60.4 GPa, Young's modulus 153 GPa, Poisson's ratio 0.26."]}, "run_times": {"this_calculation": ["The learned potential PET-OMat, finite-difference Hessian to precondition DFT's relaxation, 9 runs (40 atoms): 10 to 24 s each on 4 vCPUs (AMD EPYC), summing to 3.0 min.", "VASP, MS2 relaxation in a fixed cell for the elastic constants, 9 runs (40 atoms, 54 k-points, spin-polarised): from 39 min (4 steps) to 4.4 h (10 steps) on 32 vCPUs, summing to 18 h.", "Together these used 583 vCPU-hours."]}}